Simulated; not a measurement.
{"formula": "Ni2GaP", "space_group": "P2_1/c", "property": "band gap", "method": {"name": "HSE06, without phonons or spin–orbit coupling", "program": "dft", "known_error": "In our tests HSE06 closed several narrow gaps, of up to 0.3 eV, and an optical one of 0.75 eV. A zero can also be false where the real crystal has a lower symmetry."}, "values": {"band_gap_eV": 0.0}, "structure": {"cell": {"a": 6.822, "b": 5.624, "c": 5.176, "beta": 90.39}, "sites": [["Ni", "4e", 0.0954, 0.1985, 0.4954], ["Ni", "4e", 0.3391, 0.6929, 0.0076], ["Ga", "4e", 0.3837, 0.1101, 0.1958], ["P", "4e", 0.1302, 0.5653, 0.3122]], "relaxed_in": "r²SCAN", "starting_structure": "a calculated one from the Alexandria database"}, "ground_state": {"method": "r²SCAN", "program": "dft", "energy_above_hull_meV_per_atom": 17, "band_gap_eV": 0.0, "magnetic_order": "none"}, "run_times": {"this_property": ["HSE06 single point with band energies (16 atoms, 72 k-points, bands at 9 k-points): 58 s on 16 vCPUs (AMD EPYC)."]}}